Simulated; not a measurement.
{"formula": "C6H6AgClO4", "space_group": "Cmcm", "property": "infrared spectrum", "method": {"name": "r²SCAN+rVV10, from the harmonic vibrations at Γ and the Born charges, with the response to a field in r²SCAN", "program": "dft", "known_error": "In our tests of r²SCAN on 200 measured infrared and Raman lines of 41 crystals, half of the frequencies were within 1.6% and nine in ten within 7%, soft ones worst, but no intensity was compared with a measurement."}, "notes": ["By symmetry, the optical modes are 14Ag + 15B1g + 12B2g + 13B3g, seen in Raman spectra alone; 14B1u + 15B2u + 12B3u, seen in infrared spectra alone; and 10Au, seen in neither.", "Only a few kinds of bond are examined in naming a mode's motion, so it may also stretch others.", "The lines are at their harmonic, transverse frequencies. Stability away from Γ wasn't calculated. Intensities are areas, averaged over directions and for a mole of the formula as it's written. A relative one has the largest as 100, and is null where symmetry forbids the line. Brackets give the direction of the field that is absorbed. Only the main shares of the kinetic energy are given.", "Harmonic stretches of bonds to H lie several per cent above the real ones.", "The remaining notes are on the crystal's structure and ground state.", "r²SCAN+rVV10 puts Cu's and Ag's filled d levels too high, so such a compound's gap is typically 0.6 to 1.1 eV too narrow, and can close."], "caution": "Some of these results are doubtful; see the notes after them.", "values": {"infrared_active_lines": 41, "strongest_line_cm-1": 1082, "its_intensity_km_per_mol": 805, "total_intensity_km_per_mol": 3221, "highest_polar_longitudinal_frequency_cm-1": 3198, "lines": [{"frequency_cm-1": 32, "symmetry": "B1g", "relative_intensity": null, "raman_active": true, "kinetic_energy": "Ag 96%"}, {"frequency_cm-1": 43, "symmetry": "B3u (∥ a)", "relative_intensity": 2, "raman_active": false, "kinetic_energy": "Ag 60%, C 18%, O 15%"}, {"frequency_cm-1": 45, "symmetry": "B3g", "relative_intensity": null, "raman_active": true, "kinetic_energy": "O 79%", "motion": "turns ClO₄ groups"}, {"frequency_cm-1": 47, "symmetry": "B1u (∥ c)", "relative_intensity": 0, "raman_active": false, "kinetic_energy": "O 78%", "motion": "turns ClO₄ groups"}, {"frequency_cm-1": 51, "symmetry": "Ag", "relative_intensity": null, "raman_active": true, "kinetic_energy": "Ag 73%"}, {"frequency_cm-1": 72, "symmetry": "B1u (∥ c)", "relative_intensity": 2, "raman_active": false, "kinetic_energy": "Ag 37%, O 31%, C 23%"}, {"frequency_cm-1": 74, "symmetry": "B3g", "relative_intensity": null, "raman_active": true, "kinetic_energy": "Ag 83%"}, {"frequency_cm-1": 75, "symmetry": "B1g", "relative_intensity": null, "raman_active": true, "kinetic_energy": "O 62%, Cl 30%", "motion": "shifts ClO₄ groups"}, {"frequency_cm-1": 77, "symmetry": "Au", "relative_intensity": null, "raman_active": false, "kinetic_energy": "C 83%", "motion": "shifts C₆H₆ groups"}, {"frequency_cm-1": 78, "symmetry": "B2g", "relative_intensity": null, "raman_active": true, "kinetic_energy": "O 53%, C 37%"}, {"frequency_cm-1": 85, "symmetry": "B1g", "relative_intensity": null, "raman_active": true, "kinetic_energy": "C 49%, O 34%", "motion": "turns C₆H₆ groups"}, {"frequency_cm-1": 94, "symmetry": "B2u (∥ b)", "relative_intensity": 2, "raman_active": false, "kinetic_energy": "Ag 56%, C 28%"}, {"frequency_cm-1": 102, "symmetry": "Au", "relative_intensity": null, "raman_active": false, "kinetic_energy": "O 90%", "motion": "turns ClO₄ groups"}, {"frequency_cm-1": 106, "symmetry": "B3g", "relative_intensity": null, "raman_active": true, "kinetic_energy": "O 73%, Cl 25%", "motion": "shifts ClO₄ groups"}, {"frequency_cm-1": 109, "symmetry": "B3u (∥ a)", "relative_intensity": 2, "raman_active": false, "kinetic_energy": "C 48%, O 34%"}, {"frequency_cm-1": 111, "symmetry": "B2g", "relative_intensity": null, "raman_active": true, "kinetic_energy": "C 46%, O 42%", "motion": "turns C₆H₆ groups"}, {"frequency_cm-1": 113, "symmetry": "Ag", "relative_intensity": null, "raman_active": true, "kinetic_energy": "O 51%, Cl 26%, Ag 23%", "motion": "shifts ClO₄ groups"}, {"frequency_cm-1": 115, "symmetry": "B1u (∥ c)", "relative_intensity": 2, "raman_active": false, "kinetic_energy": "C 62%, O 16%", "motion": "shifts C₆H₆ groups"}, {"frequency_cm-1": 116, "symmetry": "B3u (∥ a)", "relative_intensity": 2, "raman_active": false, "kinetic_energy": "O 93%", "motion": "turns ClO₄ groups"}, {"frequency_cm-1": 121, "symmetry": "B1g", "relative_intensity": null, "raman_active": true, "kinetic_energy": "O 57%, C 34%", "motion": "turns ClO₄ groups"}, {"frequency_cm-1": 132, "symmetry": "B2u (∥ b)", "relative_intensity": 4, "raman_active": false, "kinetic_energy": "C 44%, O 32%, Cl 17%"}, {"frequency_cm-1": 164, "symmetry": "B2u (∥ b)", "relative_intensity": 0, "raman_active": false, "kinetic_energy": "C 88%", "motion": "shifts C₆H₆ groups"}, {"frequency_cm-1": 169, "symmetry": "B2g", "relative_intensity": null, "raman_active": true, "kinetic_energy": "C 79%, H 16%", "motion": "turns C₆H₆ groups"}, {"frequency_cm-1": 176, "symmetry": "B1g", "relative_intensity": null, "raman_active": true, "kinetic_energy": "C 75%", "motion": "turns C₆H₆ groups"}, {"frequency_cm-1": 177, "symmetry": "B1u (∥ c)", "relative_intensity": 0, "raman_active": false, "kinetic_energy": "C 64%, O 16%", "motion": "shifts C₆H₆ groups"}, {"frequency_cm-1": 231, "symmetry": "B3g", "relative_intensity": null, "raman_active": true, "kinetic_energy": "C 77%", "motion": "turns C₆H₆ groups"}, {"frequency_cm-1": 235, "symmetry": "Ag", "relative_intensity": null, "raman_active": true, "kinetic_energy": "C 80%, H 15%", "motion": "turns C₆H₆ groups"}, {"frequency_cm-1": 433, "symmetry": "Au", "relative_intensity": null, "raman_active": false, "kinetic_energy": "C 76%, H 22%", "motion": "bends C₆H₆ groups"}, {"frequency_cm-1": 436, "symmetry": "B3u (∥ a)", "relative_intensity": 0, "raman_active": false, "kinetic_energy": "C 78%, H 22%", "motion": "bends C₆H₆ groups"}, {"frequency_cm-1": 438, "symmetry": "B2g", "relative_intensity": null, "raman_active": true, "kinetic_energy": "O 100%", "motion": "bends ClO₄ groups"}, {"frequency_cm-1": 438, "symmetry": "Au", "relative_intensity": null, "raman_active": false, "kinetic_energy": "O 98%", "motion": "bends ClO₄ groups"}, {"frequency_cm-1": 449, "symmetry": "B1u (∥ c)", "relative_intensity": 0, "raman_active": false, "kinetic_energy": "C 75%, H 25%", "motion": "bends C₆H₆ groups"}, {"frequency_cm-1": 451, "symmetry": "B2u (∥ b)", "relative_intensity": 0, "raman_active": false, "kinetic_energy": "C 74%, H 25%", "motion": "bends C₆H₆ groups"}, {"frequency_cm-1": 472, "symmetry": "Ag", "relative_intensity": null, "raman_active": true, "kinetic_energy": "O 100%", "motion": "bends ClO₄ groups"}, {"frequency_cm-1": 472, "symmetry": "B2u (∥ b)", "relative_intensity": 0, "raman_active": false, "kinetic_energy": "O 99%", "motion": "bends ClO₄ groups"}, {"frequency_cm-1": 601, "symmetry": "B1g", "relative_intensity": null, "raman_active": true, "kinetic_energy": "O 64%, Cl 18%, C 16%", "motion": "bends ClO₄ groups"}, {"frequency_cm-1": 602, "symmetry": "B1u (∥ c)", "relative_intensity": 7, "raman_active": false, "kinetic_energy": "O 79%, Cl 20%", "motion": "bends ClO₄ groups"}, {"frequency_cm-1": 604, "symmetry": "B3u (∥ a)", "relative_intensity": 7, "raman_active": false, "kinetic_energy": "O 79%, Cl 21%", "motion": "bends ClO₄ groups"}, {"frequency_cm-1": 605, "symmetry": "B3g", "relative_intensity": null, "raman_active": true, "kinetic_energy": "O 73%, Cl 17%", "motion": "bends ClO₄ groups"}, {"frequency_cm-1": 610, "symmetry": "B2g", "relative_intensity": null, "raman_active": true, "kinetic_energy": "C 91%", "motion": "bends C₆H₆ groups"}, {"frequency_cm-1": 614, "symmetry": "B1g", "relative_intensity": null, "raman_active": true, "kinetic_energy": "C 75%", "motion": "bends C₆H₆ groups"}, {"frequency_cm-1": 614, "symmetry": "Ag", "relative_intensity": null, "raman_active": true, "kinetic_energy": "C 88%", "motion": "bends C₆H₆ groups"}, {"frequency_cm-1": 615, "symmetry": "B3g", "relative_intensity": null, "raman_active": true, "kinetic_energy": "C 82%", "motion": "bends C₆H₆ groups"}, {"frequency_cm-1": 622, "symmetry": "B2u (∥ b)", "relative_intensity": 10, "raman_active": false, "kinetic_energy": "O 78%, Cl 22%", "motion": "bends ClO₄ groups"}, {"frequency_cm-1": 622, "symmetry": "Ag", "relative_intensity": null, "raman_active": true, "kinetic_energy": "O 76%, Cl 21%", "motion": "bends ClO₄ groups"}, {"frequency_cm-1": 718, "symmetry": "B1g", "relative_intensity": null, "raman_active": true, "kinetic_energy": "C 84%, H 16%", "motion": "bends C₆H₆ groups"}, {"frequency_cm-1": 718, "symmetry": "B2g", "relative_intensity": null, "raman_active": true, "kinetic_energy": "C 84%, H 16%", "motion": "bends C₆H₆ groups"}, {"frequency_cm-1": 737, "symmetry": "B1u (∥ c)", "relative_intensity": 21, "raman_active": false, "kinetic_energy": "H 93%", "motion": "bends C₆H₆ groups"}, {"frequency_cm-1": 752, "symmetry": "B2u (∥ b)", "relative_intensity": 11, "raman_active": false, "kinetic_energy": "H 93%", "motion": "bends C₆H₆ groups"}, {"frequency_cm-1": 912, "symmetry": "B2g", "relative_intensity": null, "raman_active": true, "kinetic_energy": "H 83%, C 17%", "motion": "bends C₆H₆ groups"}, {"frequency_cm-1": 913, "symmetry": "B1g", "relative_intensity": null, "raman_active": true, "kinetic_energy": "H 82%, C 17%", "motion": "bends C₆H₆ groups"}, {"frequency_cm-1": 922, "symmetry": "B3g", "relative_intensity": null, "raman_active": true, "kinetic_energy": "H 83%, C 16%", "motion": "bends C₆H₆ groups"}, {"frequency_cm-1": 929, "symmetry": "Ag", "relative_intensity": null, "raman_active": true, "kinetic_energy": "H 82%, C 16%", "motion": "bends C₆H₆ groups"}, {"frequency_cm-1": 931, "symmetry": "Ag", "relative_intensity": null, "raman_active": true, "kinetic_energy": "O 98%", "motion": "stretches Cl–O symmetrically"}, {"frequency_cm-1": 932, "symmetry": "B2u (∥ b)", "relative_intensity": 0, "raman_active": false, "kinetic_energy": "O 100%", "motion": "stretches Cl–O symmetrically"}, {"frequency_cm-1": 996, "symmetry": "B3g", "relative_intensity": null, "raman_active": true, "kinetic_energy": "C 91%", "motion": "stretches C–C symmetrically"}, {"frequency_cm-1": 998, "symmetry": "Ag", "relative_intensity": null, "raman_active": true, "kinetic_energy": "C 91%", "motion": "stretches C–C symmetrically"}, {"frequency_cm-1": 1002, "symmetry": "B3u (∥ a)", "relative_intensity": 7, "raman_active": false, "kinetic_energy": "C 50%, H 46%", "motion": "bends C₆H₆ groups"}, {"frequency_cm-1": 1003, "symmetry": "Au", "relative_intensity": null, "raman_active": false, "kinetic_energy": "H 54%, C 46%", "motion": "bends C₆H₆ groups"}, {"frequency_cm-1": 1024, "symmetry": "B1u (∥ c)", "relative_intensity": 0, "raman_active": false, "kinetic_energy": "H 75%, C 25%", "motion": "bends C₆H₆ groups"}, {"frequency_cm-1": 1028, "symmetry": "Au", "relative_intensity": null, "raman_active": false, "kinetic_energy": "C 71%, H 29%", "motion": "bends C₆H₆ groups"}, {"frequency_cm-1": 1028, "symmetry": "B2u (∥ b)", "relative_intensity": 0, "raman_active": false, "kinetic_energy": "H 74%, C 25%", "motion": "bends C₆H₆ groups"}, {"frequency_cm-1": 1031, "symmetry": "B3u (∥ a)", "relative_intensity": 1, "raman_active": false, "kinetic_energy": "C 68%, H 32%", "motion": "bends C₆H₆ groups"}, {"frequency_cm-1": 1033, "symmetry": "B2g", "relative_intensity": null, "raman_active": true, "kinetic_energy": "H 84%, C 16%", "motion": "bends C₆H₆ groups"}, {"frequency_cm-1": 1035, "symmetry": "B1u (∥ c)", "relative_intensity": 21, "raman_active": false, "kinetic_energy": "H 50%, C 43%"}, {"frequency_cm-1": 1037, "symmetry": "B1g", "relative_intensity": null, "raman_active": true, "kinetic_energy": "H 84%, C 15%", "motion": "bends C₆H₆ groups"}, {"frequency_cm-1": 1040, "symmetry": "B2u (∥ b)", "relative_intensity": 4, "raman_active": false, "kinetic_energy": "H 53%, C 46%"}, {"frequency_cm-1": 1051, "symmetry": "B3u (∥ a)", "relative_intensity": 15, "raman_active": false, "kinetic_energy": "H 57%, C 36%", "motion": "bends C₆H₆ groups"}, {"frequency_cm-1": 1052, "symmetry": "Au", "relative_intensity": null, "raman_active": false, "kinetic_energy": "H 57%, C 43%", "motion": "bends C₆H₆ groups"}, {"frequency_cm-1": 1064, "symmetry": "B1u (∥ c)", "relative_intensity": 54, "raman_active": false, "kinetic_energy": "O 49%, Cl 37%", "motion": "stretches Cl–O antisymmetrically"}, {"frequency_cm-1": 1082, "symmetry": "B2u (∥ b)", "relative_intensity": 100, "raman_active": false, "kinetic_energy": "O 50%, Cl 38%", "motion": "stretches Cl–O antisymmetrically"}, {"frequency_cm-1": 1084, "symmetry": "Ag", "relative_intensity": null, "raman_active": true, "kinetic_energy": "O 53%, Cl 41%", "motion": "stretches Cl–O antisymmetrically"}, {"frequency_cm-1": 1090, "symmetry": "B1g", "relative_intensity": null, "raman_active": true, "kinetic_energy": "O 54%, Cl 42%", "motion": "stretches Cl–O antisymmetrically"}, {"frequency_cm-1": 1091, "symmetry": "B3g", "relative_intensity": null, "raman_active": true, "kinetic_energy": "O 55%, Cl 42%", "motion": "stretches Cl–O antisymmetrically"}, {"frequency_cm-1": 1098, "symmetry": "B3u (∥ a)", "relative_intensity": 94, "raman_active": false, "kinetic_energy": "O 50%, Cl 40%", "motion": "stretches Cl–O antisymmetrically"}, {"frequency_cm-1": 1167, "symmetry": "B1u (∥ c)", "relative_intensity": 2, "raman_active": false, "kinetic_energy": "H 90%", "motion": "bends C₆H₆ groups"}, {"frequency_cm-1": 1174, "symmetry": "B2u (∥ b)", "relative_intensity": 8, "raman_active": false, "kinetic_energy": "H 86%", "motion": "bends C₆H₆ groups"}, {"frequency_cm-1": 1182, "symmetry": "B3g", "relative_intensity": null, "raman_active": true, "kinetic_energy": "H 83%", "motion": "bends C₆H₆ groups"}, {"frequency_cm-1": 1183, "symmetry": "B2g", "relative_intensity": null, "raman_active": true, "kinetic_energy": "H 88%", "motion": "bends C₆H₆ groups"}, {"frequency_cm-1": 1185, "symmetry": "B1g", "relative_intensity": null, "raman_active": true, "kinetic_energy": "H 86%", "motion": "bends C₆H₆ groups"}, {"frequency_cm-1": 1188, "symmetry": "Ag", "relative_intensity": null, "raman_active": true, "kinetic_energy": "H 81%", "motion": "bends C₆H₆ groups"}, {"frequency_cm-1": 1360, "symmetry": "B1u (∥ c)", "relative_intensity": 0, "raman_active": false, "kinetic_energy": "C 96%", "motion": "stretches C–C antisymmetrically"}, {"frequency_cm-1": 1363, "symmetry": "B2g", "relative_intensity": null, "raman_active": true, "kinetic_energy": "H 79%, C 21%", "motion": "bends C₆H₆ groups"}, {"frequency_cm-1": 1364, "symmetry": "B1g", "relative_intensity": null, "raman_active": true, "kinetic_energy": "H 79%, C 21%", "motion": "bends C₆H₆ groups"}, {"frequency_cm-1": 1365, "symmetry": "B2u (∥ b)", "relative_intensity": 1, "raman_active": false, "kinetic_energy": "C 96%", "motion": "stretches C–C antisymmetrically"}, {"frequency_cm-1": 1483, "symmetry": "B1u (∥ c)", "relative_intensity": 0, "raman_active": false, "kinetic_energy": "C 52%, H 48%"}, {"frequency_cm-1": 1485, "symmetry": "B2u (∥ b)", "relative_intensity": 6, "raman_active": false, "kinetic_energy": "C 52%, H 48%"}, {"frequency_cm-1": 1494, "symmetry": "Au", "relative_intensity": null, "raman_active": false, "kinetic_energy": "C 54%, H 46%"}, {"frequency_cm-1": 1495, "symmetry": "B3u (∥ a)", "relative_intensity": 6, "raman_active": false, "kinetic_energy": "C 53%, H 46%"}, {"frequency_cm-1": 1590, "symmetry": "B3g", "relative_intensity": null, "raman_active": true, "kinetic_energy": "C 87%", "motion": "stretches C–C"}, {"frequency_cm-1": 1591, "symmetry": "Ag", "relative_intensity": null, "raman_active": true, "kinetic_energy": "C 87%", "motion": "stretches C–C"}, {"frequency_cm-1": 1608, "symmetry": "B1g", "relative_intensity": null, "raman_active": true, "kinetic_energy": "C 88%", "motion": "stretches C–C"}, {"frequency_cm-1": 1608, "symmetry": "B2g", "relative_intensity": null, "raman_active": true, "kinetic_energy": "C 89%", "motion": "stretches C–C"}, {"frequency_cm-1": 3170, "symmetry": "Au", "relative_intensity": null, "raman_active": false, "kinetic_energy": "H 92%", "motion": "stretches C–H"}, {"frequency_cm-1": 3170, "symmetry": "B3u (∥ a)", "relative_intensity": 0, "raman_active": false, "kinetic_energy": "H 92%", "motion": "stretches C–H"}, {"frequency_cm-1": 3173, "symmetry": "B2g", "relative_intensity": null, "raman_active": true, "kinetic_energy": "H 92%", "motion": "stretches C–H"}, {"frequency_cm-1": 3174, "symmetry": "B1g", "relative_intensity": null, "raman_active": true, "kinetic_energy": "H 92%", "motion": "stretches C–H"}, {"frequency_cm-1": 3179, "symmetry": "B3g", "relative_intensity": null, "raman_active": true, "kinetic_energy": "H 92%", "motion": "stretches C–H"}, {"frequency_cm-1": 3180, "symmetry": "Ag", "relative_intensity": null, "raman_active": true, "kinetic_energy": "H 92%", "motion": "stretches C–H"}, {"frequency_cm-1": 3181, "symmetry": "B1u (∥ c)", "relative_intensity": 0, "raman_active": false, "kinetic_energy": "H 92%", "motion": "stretches C–H"}, {"frequency_cm-1": 3181, "symmetry": "B2u (∥ b)", "relative_intensity": 4, "raman_active": false, "kinetic_energy": "H 92%", "motion": "stretches C–H"}, {"frequency_cm-1": 3198, "symmetry": "Au", "relative_intensity": null, "raman_active": false, "kinetic_energy": "H 92%", "motion": "stretches C–H"}, {"frequency_cm-1": 3198, "symmetry": "B3u (∥ a)", "relative_intensity": 0, "raman_active": false, "kinetic_energy": "H 92%", "motion": "stretches C–H"}, {"frequency_cm-1": 3200, "symmetry": "Ag", "relative_intensity": null, "raman_active": true, "kinetic_energy": "H 91%", "motion": "stretches C–H"}, {"frequency_cm-1": 3200, "symmetry": "B3g", "relative_intensity": null, "raman_active": true, "kinetic_energy": "H 91%", "motion": "stretches C–H"}]}, "structure": {"cell": {"a": 7.779, "b": 7.714, "c": 11.773}, "sites": [["Ag", "4c", 0, 0.0291, 0.25], ["H", "8e", 0.319, 0, 0], ["H", "16h", 0.1602, 0.2139, 0.6164], ["C", "8e", 0.1798, 0, 0], ["C", "16h", 0.0904, 0.1169, 0.5682], ["O", "8f", 0, 0.3329, 0.15], ["O", "8g", 0.1515, 0.5533, 0.25], ["Cl", "4c", 0, 0.4439, 0.25]], "relaxed_in": "r²SCAN+rVV10", "starting_structure": "a measured one from the Crystallography Open Database"}, "ground_state": {"method": "r²SCAN+rVV10", "program": "dft", "energy_above_hull_meV_per_atom": 669, "magnetic_order": "none"}, "notes_on_the_results": {"notes": ["The second strongest line, at 1098 cm⁻¹, is 94% as strong as the strongest, so a small error could make them change places.", "The Born charges, as means over directions and each element's atoms, are 1.16 for Ag, 0.14 for H, −0.08 for C, −1.30 for O and 3.68 for Cl. A line's dipole needn't follow from the mean Born charges, since their principal values run from −2.40 to −0.79 for O."]}, "run_times": {"this_property": ["r²SCAN+rVV10 finite-difference Γ-point phonons with their ground state (36 atoms, 36 k-points): 2.3 min on 16 vCPUs (AMD EPYC).", "r²SCAN DFPT permittivity and Born charges with their ground state (36 atoms, 36 k-points, further k-points of its own for the field's response): 18 s on 16 vCPUs (AMD EPYC).", "Together these used 42 vCPU-minutes."]}}